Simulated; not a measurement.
{"formula": "Ta4Co5As5", "space_group": "I-4", "property": "point defect", "of": {"defect": "P on As's site", "site": ["As", "8g", 0.0946, 0.2124, 0.7512]}, "method": {"name": "r²SCAN supercell at one k-point, searched from several starting structures in PBEsol, corrected for its size, and set against HSE06's band edges", "program": "VASP 6.6.1, with our DFT code for the band edges and the permittivity, our DFT code for the search for higher spins, and pydefect 0.10.1 for the correction"}, "notes": ["The remaining notes are on the crystal's structure and ground state.", "The gap in r²SCAN is typically 20 to 30% too narrow, by our tests."], "caution": "Some of these results are doubtful; see the notes after them.", "structure": {"cell": {"a": 8.854, "c": 5.656}, "sites": [["Ta", "8g", 0.0979, 0.2003, 0.2517], ["Co", "2a", 0, 0, 0], ["Co", "8g", 0.1061, 0.7095, 0.4876], ["As", "2c", 0, 0.5, 0.25], ["As", "8g", 0.0946, 0.2124, 0.7512]], "relaxed_in": "r²SCAN", "starting_structure": "a calculated one from the Open Quantum Materials Database"}, "values": {"host_band_gap_eV": 1.89, "stable_charges": null, "transition_levels": [{"charges": "+2/+1", "above_valence_band_eV": null, "below_conduction_band_eV": null}, {"charges": "+1/0", "above_valence_band_eV": 0.73, "below_conduction_band_eV": 1.15}], "formation_energy_with_fermi_level_at_valence_band_top_eV": {"+2": null, "+1": -0.16, "0": 0.58}, "formation_energy_with_fermi_level_in_mid_gap_eV": 0.58, "growth_for_these_energies": {"favours_the_defect": "most", "chemical_potentials_from_elements_at_0_K_eV": {"P": -1.37, "As": -0.41}, "in_equilibrium_with": ["solid CoAs₂ from the Materials Project", "solid TaCoP from the Materials Project", "solid Ta₂Co₁₂P₇ (structure by analogy)"]}, "unpaired_electrons": {"+2": null, "+1": 1, "0": 0}, "capture_of_a_carrier": {"charge_before": 1, "captures": "electron", "zero_phonon_line_eV": 1.15, "relaxation_energy_eV": 0.33, "mean_phonon_energy_meV": 29, "huang_rhys_factor": null, "classical_barrier_to_nonradiative_capture_eV": null, "emission_peak_if_radiative_eV": 0.82, "emission_width_at_300_K_eV": 0.32}}, "ground_state": {"method": "r²SCAN", "program": "our DFT code", "energy_above_hull_meV_per_atom": 0, "magnetic_order": "none"}, "notes_on_the_results": {"notes": ["Charges from +2 to −2 were calculated, in a supercell of 56 atoms whose images lie 10.5 Å apart. There, at one mean-value k-point, away from Γ, VASP relaxed 16 defect structures with PBEsol, and then, with r²SCAN, the best at each charge that the defect held. A relaxation stops, often at its first step in the second functional, once it is predicted to gain under 4 meV more in the first or 8 meV in the second, and that gain is counted. One that runs out of steps may have up to 50 meV left. The size correction (after Kumagai and Oba) uses a static permittivity of 25. Of two sites it is on the one that is lowest at a charge of 0, by 0.12 eV in PBEsol. Its other charges were started only there, and on another site its levels may differ.", "Aligned by the mean electrostatic potential, HSE06's valence-band top lies 0.51 eV below r²SCAN's, and its conduction-band bottom 0.03 eV above r²SCAN's, whose gap is 1.34 eV with the supercell's settings. These values leave out spin–orbit coupling, which narrows the ground state's gap by 0.02 eV. Unless it is said below, a deep level stays put while those edges move, so its depth changes by that edge's shift.", "At a charge of 0, it has 4 Co at 2.31 to 2.44 Å and 5 Ta at 2.78 to 2.84 Å, where As had 4 Co at 2.39 to 2.49 Å and 5 Ta at 2.80 to 2.90 Å. At a charge of +1, with one unpaired electron and 62% of the atoms' spin on one Co, it has 4 Co at 2.29 to 2.41 Å and 5 Ta at 2.77 to 2.83 Å, where As had 4 Co at 2.39 to 2.49 Å and 5 Ta at 2.80 to 2.90 Å. At a charge of +2, it has 4 Co at 2.27 to 2.38 Å and 5 Ta at 2.76 to 2.82 Å, where As had 4 Co at 2.39 to 2.49 Å and 5 Ta at 2.80 to 2.90 Å.", "Where a closed shell's last filled and first empty orbitals lay close in energy and were at least partly localised, our DFT code relaxed it in r²SCAN both without spin and as a triplet. For the charge of +2, where they lay 0.12 eV apart, the triplet was then relaxed in VASP too, and there it lies 0.01 eV higher than the closed shell once the spread carriers have moved with the band edges (0.50 eV lower before). So the spin at +2 is unsure in r²SCAN. No state with opposed spins and no net moment was sought.", "For the charge of +2 the higher spin is passed over only for how its spread carriers are counted. With the true, wider gap the defect might hold them otherwise than in r²SCAN, and that spin might then be the lower. So the energy at a charge of +2 turns on that, and isn't settled. That leaves the list of stable charges and the level (+2/+1) unsettled.", "At a charge of +1 the defect can capture an electron from the conduction-band bottom, which frees 1.15 eV. The atoms then move, by 2.0 amu^½ Å in mass-weighted distance, and give 0.33 eV to phonons, so the emission peaks at 0.82 eV. Of that relaxation, 0.03 eV is the correction for the cell's size, mostly for the ions' polarisation beyond it. The motion and its forces are only those within the cell. By the forces that set off that motion, the phonons' mean energy is 29 meV. That makes the band 0.23 eV wide at half its height in the cold, and 0.32 eV at 300 K. The classical barrier to capture and the Huang–Rhys factor are too sensitive to the small forces that were left on the initial structure to be given. Any error in HSE06's gap passes into these energies. Stiff modes rule the phonons' mean energy, so a Huang–Rhys factor made from it would be a lower bound. In our tests in GaN, this method's emission peaks were 0.15 to 0.9 eV too low.", "This method gives each carrier all of its band edge's move from r²SCAN to HSE06, or none of it, though a carrier may really take a part. Carriers that several atoms near the defect share are given none, which may leave the calculated state too low at a charge of +2 and +1. So the energy at a charge of +2 turns on that, and isn't settled. That leaves the same results unsettled.", "These numbers aren't settled, and are only for information. The charges that came out stable are +2, +1 and 0. With the Fermi level at the valence-band top, the formation energy came out at −0.30 eV at a charge of +2. Counted from the valence-band top, the runs put the level (+2/+1) at 0.14 eV.", "With the Fermi level less than 0.16 eV above the valence-band top its energy is below zero, so it would form until it had pushed the Fermi level back.", "By this method, the hole at a charge of +1 is centred on the host's Co, and no opposite charge draws it to this P. So the perfect crystal may hold such a hole about as well, which wasn't tested in the same way, and the level (+1/0) may not be the defect's own. An electron that might trap itself beside it wasn't sought. Only the nearest neighbours are listed, so longer bonds may be left out. HSE06 may make the gap of a non-magnetic compound of Co far too wide, as it does pyrite's by over 1 eV, so levels may lie nearer one edge or both than is given. The edges' error also passes into the formation energies of charged states, and of those with a shallow or localised carrier."], "on_the_method": {"known_error": "This sort of defect wasn't checked systematically, but donors' levels deeper than 0.1 eV were 0.4 eV from measured ones on average, and anion vacancies' 0.6 eV; formation energies were 0.5 eV off for Schottky and Frenkel pairs, nearly all in halides, and a like calculation of neutral oxygen vacancies was 0.8 eV off."}}, "run_times": {"this_property": ["Our DFT code, r²SCAN single point (14 atoms, 45 k-points): 15 s on 4 vCPUs (AMD EPYC).", "Our DFT code, HSE06 single point with band energies (14 atoms, 81 k-points, bands at 7 k-points): 3.9 min on 16 vCPUs (AMD EPYC).", "Our DFT code, r²SCAN single point with band energies (14 atoms, 5×5×5 k-mesh, bands at 4 k-points): 26 s on 4 vCPUs (AMD EPYC).", "Our DFT code, r²SCAN DFPT Γ-point phonons, permittivity and Born charges with their ground state (14 atoms, 96 k-points, further k-points of its own for the field's response): 77 s on 16 vCPUs (AMD EPYC).", "pydefect, finite-size charge corrections, 17 runs: 2 to 4 s each on 4 vCPUs, summing to 53 s.", "Our DFT code, r²SCAN relaxation of a supercell's atoms, to compare its spins, 2 runs (56 atoms, 1 k-point): 42 s (2 steps) and 2.4 min (spin-polarised, 3 steps) on 4 vCPUs (AMD EPYC).", "Its runs, timed or not, include those on the perfect crystal, and any on an element, but not those behind its hull of competing phases."]}}